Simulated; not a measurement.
{"title": "The resistivity that dilute C adds to Hf2Si", "method": "Plane-wave PAW DFT in our DFT code, at 570 eV with a Fermi–Dirac smearing of 0.1 eV. In a small cell of 96 sites, r²SCAN relaxed each defect from one or more shaken starts with no symmetry, and the lowest end was searched for lower electronic and magnetic states in each functional but LAK, which is run without spin, and only where r²SCAN finds no moment. A moment that gains under 0.01 eV is dropped. That form, and up to two within 0.2 eV of it, were then relaxed with their symmetry held in a large cell of 192 sites at the crystal's own lattice, which chose between them. The resistivity is that of a lone defect in the infinite metal, to all orders in the large cell's self-consistent potential (on 3×3×3 k-points), and is averaged over its equivalent sites and orientations. One at.% is one defect for each 100 of the crystal's atoms. At the Hf site, a separate search in that small cell began with the guest in holes beside the empty site, or in the place of an unlike neighbour that had moved onto it. A few of its lowest new ends were further starts, and were ranked in the large cell too. One is taken if it's lower by about 0.02 eV or more. PBEsol, RPBE and LAK take the same structure, scaled to their own volume of the crystal. It's the cold, dilute limit, with no phonons, clusters or Kondo effect, and with no spin–orbit coupling unless that is named.", "our tests": "In our r²SCAN tests on about ten symmetric defects in six good metals, a denser mesh or a smearing of 0.04 eV changed the resistivity by at most 2%, and a cell of half the size by at most 4% (or 5% for one very weak scatterer). On 28 impurities' places, about twice as many fresh starts of the same kinds found nothing lower by more than about 0.01 eV, but other kinds of start often did. The functionals' spread is no bound on the error. Every guest between the sites also had a separate search, which began with it in a host atom's place. That found a lower form for about one in twelve, all in compounds, and their records give that form or tell of it. About half of all the guests between the sites also had a wider search in VASP, which led to a form lower than ours for about 4% of them, so some of the rest probably have one too. Where H, B, C, N, O, F, P, S, Cl or Ar stands for a host atom, it was also searched from farther off that site. That found a lower form or pair at about one site in five, as their records say. Other guests had that search only in a few roomy hosts. About 600 of the searched sites also had a wider search in VASP, which led to a still lower form or pair at about 4% of them, so some of the rest probably have one too.", "lab check": "This method passed its lab check on elemental metals. The main method differed from the measured residual resistivities of 67 solutes and vacancies, in 12 elemental metals, by 30% on average, where our limit for passing is 35%. The 6 vacancies were off by a factor of 1.6 on average (5 too high), and the 12 solutes in cobalt by a factor of 1.6 on average (11 too low). The worst was a magnetic solute, too low by a factor of 4.9 in r²SCAN, but within a quarter in three other functionals. The main method differed from 6 less certain values, among them Ru's only two, by a factor of 2.3 on average. We found no measurement for Rh, Ir or a compound.", "host": {"formula": "Hf2Si", "structure": "CuAl2 type", "space group": "I4/mcm (140)", "a, b and c in r²SCAN, Å": [6.556, 6.556, 5.174]}, "defects": [{"defect": "C between the sites", "the added resistivity in the dilute limit, in µΩ·cm per at.%, as a mean over directions": {"r²SCAN": 55.6, "PBEsol": 43.5, "RPBE": 50.6, "LAK": 60.6}, "the methods' range, as % of their mean": 33, "that resistivity along each axis, in r²SCAN": {"a": 71.0, "c": 24.7}, "that resistivity from the small cell, in r²SCAN": {"relaxed": 56.1, "relaxed, with spin–orbit coupling": 58.4}, "the relaxed defect, in r²SCAN": {"nearest atoms' distances from it, Å (and those of their sites in the perfect crystal)": ["4 Hf at 2.08 (1.95)"], "largest move of a host atom, Å": 0.14, "swelling of the crystal at a fixed number of sites, Å³, from the stress": 10.0}, "search": {"starts": 7, "of which ended in this form": 5, "next lowest ends, in r²SCAN": [{"eV higher, in the small cell": 0.4, "nearest atoms": {"Hf": 5}, "shortest distance, Å": 2.07}]}}, {"defect": "C on one of Si's sites, near Si on the Hf site", "the added resistivity in the dilute limit, in µΩ·cm per at.%, as a mean over directions": {"r²SCAN": 45.8, "PBEsol": 40.5, "RPBE": 43.2, "LAK": 42.8}, "the methods' range, as % of their mean": 12, "that resistivity along each axis, in r²SCAN": {"a": 57.4, "c": 22.5}, "that resistivity from the small cell, in r²SCAN": {"relaxed": 46.4, "relaxed, with spin–orbit coupling": 46.5}, "the relaxed defect, in r²SCAN": {"nearest atoms' distances from it, Å (and those of their sites in the perfect crystal)": ["1 Si at 2.09 (2.11)", "1 Hf at 2.40 (2.46)", "1 Hf at 2.41 (2.50)", "1 Hf at 2.57 (2.71)", "1 Hf at 2.57 (2.75)"], "largest move of a host atom, Å": 3.16, "distance from the site's middle, Å": 3.2, "its distance from the nearest site, which is Si's, Å": 0.52, "host atoms that moved over 1 Å": ["Si by 3.16 Å, to 0.38 Å from the nearest site, which is Hf's"], "swelling of the crystal at a fixed number of sites, Å³, from the stress": -14.6}, "search": {"starts": 7, "of which ended in this form": 1, "next lowest ends, in r²SCAN": [{"eV higher, in the large cell": 0.38, "nearest atoms": {"Si": 1, "Hf": 2}, "shortest distance, Å": 1.88}, {"eV higher, in the large cell": 0.42, "nearest atoms": {"Hf": 3}, "shortest distance, Å": 2.11}]}}, {"defect": "C on the Si site", "the added resistivity in the dilute limit, in µΩ·cm per at.%, as a mean over directions": {"r²SCAN": 6.96, "PBEsol": 6.1, "RPBE": 6.9, "LAK": 7.07}, "the methods' range, as % of their mean": 14, "that resistivity along each axis, in r²SCAN": {"a": 7.95, "c": 4.99}, "that resistivity from the small cell, in r²SCAN": {"relaxed": 6.69, "with the host's atoms left on their sites": 4.4, "relaxed, with spin–orbit coupling": 6.61}, "the relaxed defect, in r²SCAN": {"nearest atoms' distances from it, Å (and those of their sites in the perfect crystal)": ["1 Si at 2.23 (2.24)", "4 Hf at 2.56 (2.65)"], "largest move of a host atom, Å": 0.1, "distance from the site's middle, Å": 0.35, "swelling of the crystal at a fixed number of sites, Å³, from the stress": -10.6}, "search": {"starts": 6, "of which ended in this form": 6}}], "where it sits": {"about": "Each place's energy over the lowest one's, in eV, with any host atom that it replaces returned to the crystal. Vibrations are left out, and this doesn't say how much dissolves. Where a neighbour has filled the site, it's that site's atom that is returned, and the energy includes that antisite's, which can be nothing at a bound. The energies depend on the host's chemical potentials, and are given at the two outer bounds, where one of its own point defects costs nothing. A compound that forms a second phase first can stop an eV or more short of either. A functional is left out if those defects lack it, or if in it they would form by themselves. A place that is lowest at both bounds is lowest at any composition, and otherwise these don't settle it.", "at the bound that is rich in Hf": {"between the sites": {"r²SCAN": 1.96, "PBEsol": 1.93, "RPBE": 1.72}, "on one of Si's sites, near Si on the Hf site": {"r²SCAN": 6.22, "PBEsol": 5.71, "RPBE": 5.7}, "on the Si site": {"r²SCAN": 0.0, "PBEsol": 0.0, "RPBE": 0.0}}, "at the bound that is rich in Si": {"between the sites": {"r²SCAN": 0.0, "PBEsol": 0.0, "RPBE": 0.0}, "on one of Si's sites, near Si on the Hf site": {"r²SCAN": 2.04, "PBEsol": 1.77, "RPBE": 1.96}, "on the Si site": {"r²SCAN": 2.47, "PBEsol": 2.11, "RPBE": 2.34}}, "halfway between those": {"between the sites": {"r²SCAN": 0.0, "PBEsol": 0.0, "RPBE": 0.0}, "on one of Si's sites, near Si on the Hf site": {"r²SCAN": 3.15, "PBEsol": 2.78, "RPBE": 2.97}, "on the Si site": {"r²SCAN": 0.25, "PBEsol": 0.09, "RPBE": 0.31}}}, "series": ["The resistivity of C between the sites in conductors for wiring", "The resistivity of foreign atoms between the sites of Hf2Si", "The resistivity of C paired with a vacancy or a displaced atom in conductors for wiring", "The resistivity of C in place of an atom in conductors for wiring", "The resistivity of foreign atoms on the Si site of Hf2Si"], "structures, in r²SCAN": {"crystal": {"primitive vectors, Å": [[0.0, 0.0, -5.1742], [3.278, -3.278, -2.5871], [-3.278, -3.278, 2.5871]], "atoms, Å": ["Hf 1.0281 -4.3061 -2.5871", "Hf -1.0281 -4.3061 0", "Hf -1.0281 -2.2499 -2.5871", "Hf 1.0281 -2.2499 -5.1742", "Si 0 0 -1.2936", "Si 0 0 -3.8807"], "supercell, in primitive vectors": [[4, -2, 2], [2, -2, -2], [2, 2, 2]]}, "C between the sites": {"place in the crystal, Å": [0.0, -3.278, 1.294], "nearest atoms, from there": ["C 0 0 0", "Hf -1.091 -1.091 -1.4", "Hf 1.091 -1.091 1.4", "Hf -1.091 1.091 1.4", "Hf 1.091 1.091 -1.4", "Si 0 -3.312 0", "Si 0 3.312 0", "Si -3.312 0 0", "Si 3.312 0 0", "Hf -2.248 -2.248 1.306", "Hf -2.248 2.248 -1.306", "Hf 2.248 -2.248 -1.306", "Hf 2.248 2.248 1.306", "Hf 1.032 -1.032 -3.897", "Hf -1.032 1.032 -3.897", "Hf 1.032 1.032 3.897", "Hf -1.032 -1.032 3.897", "Si -0.007 3.297 -2.605", "Si -0.007 -3.297 2.605", "Si 0.007 -3.297 -2.605", "Si 0.007 3.297 2.605", "Si -3.297 -0.007 2.605", "Si -3.297 0.007 -2.605", "Si 3.297 -0.007 -2.605", "Si 3.297 0.007 2.605"]}, "C on one of Si's sites, near Si on the Hf site": {"place of the site that lost its atom, Å": [1.028, -4.306, -2.587], "nearest atoms, from there": ["Si -0.353 -0.133 0.065", "Si -1.074 -2.296 -1.314", "Hf -2.023 2.021 0", "Si 2.275 1.062 1.383", "Si -1.085 -2.31 1.318", "Hf 1.219 -1.054 -2.465", "Hf 1.177 -1.185 2.536", "C 2.415 1.116 -1.779", "Hf 0.119 2.012 -2.522", "Hf -2.033 -0.003 -2.553", "Hf 0.005 2.039 2.571", "Hf -2.061 -0.022 2.562", "Hf 3.257 -1.105 -0.025", "Hf 1.285 3.212 -0.025", "Hf 1.215 -3.241 -0.001", "Hf -3.293 -1.246 -0.001", "Si -0.991 4.27 -1.285", "Si -1.015 -2.232 -3.858", "Si -0.996 4.28 1.275", "Si 2.259 1.038 3.862", "Si -4.296 1.02 -1.284", "Si -4.299 1.022 1.282", "Si -1.04 -2.251 3.878", "Si 2.275 1.046 -3.867", "Hf 4.416 2.037 -0.039", "Hf -2.071 -4.505 -0.002", "Hf 4.427 0.042 -2.563", "Hf 3.27 3.213 -2.578"]}, "C on the Si site": {"place in the crystal, Å": [0.0, 0.0, -1.294], "nearest atoms, from there": ["C 0 0 0.345", "Si 0 0 2.572", "Si 0 0 -2.672", "Hf -0.998 -2.163 -1.263", "Hf 0.998 2.163 -1.263", "Hf 2.163 -0.998 -1.263", "Hf -2.163 0.998 -1.263", "Hf -0.998 2.169 1.265", "Hf 0.998 -2.169 1.265", "Hf -2.169 -0.998 1.265", "Hf 2.169 0.998 1.265", "Hf 1.011 -4.278 -1.289", "Hf -1.011 4.278 -1.289", "Hf -4.278 -1.011 -1.289", "Hf 4.278 1.011 -1.289", "Hf -1.017 -4.287 1.295", "Hf 1.017 4.287 1.295", "Hf -4.287 1.017 1.295", "Hf 4.287 -1.017 1.295", "Hf 1.023 2.239 3.879", "Hf -2.239 1.023 3.879", "Hf -1.023 -2.239 3.879", "Hf 2.239 -1.023 3.879"]}}, "run_times": ["r²SCAN relaxation of the perfect crystal in our DFT code (6 atoms): 41 s on 8 vCPUs (AMD EPYC).", "r²SCAN relaxations from several starts, without symmetry, in our DFT code, 4 runs (96 to 97 atoms): 2,406 to 13,148 s each on 16 vCPUs (Intel Xeon, Intel Xeon 6975P-C).", "r²SCAN search for lower electronic states in our DFT code, in which at least one calculation stopped for want of memory, 2 runs: 649 to 5,255 s each on 16 vCPUs (Intel Xeon).", "r²SCAN search for lower electronic states in our DFT code, 2 runs (96 to 97 atoms): 43 to 60 s each on one H100.", "PBEsol stresses of the perfect crystal, for its volume, in our DFT code (6 atoms): 52 s on 8 vCPUs (AMD EPYC).", "PBEsol search for lower electronic states in our DFT code, in which at least one calculation stopped for want of memory, 2 runs: 190 to 1,266 s each on 16 vCPUs (AMD EPYC, AMD EPYC 9755).", "PBEsol search for lower electronic states in our DFT code, 2 runs (96 to 97 atoms): 32 to 34 s each on one H100.", "RPBE stresses of the perfect crystal, for its volume, in our DFT code (6 atoms): 54 s on 8 vCPUs (AMD EPYC).", "RPBE search for lower electronic states in our DFT code, 2 runs (96 to 97 atoms): 451 to 1,051 s each on 16 vCPUs (AMD EPYC, Intel Xeon).", "r²SCAN relaxation in our DFT code, in which at least one calculation stopped for want of memory, 5 runs: 124 to 345 s each on 16 vCPUs (AMD EPYC 9755, AMD EPYC 9R45, Intel Xeon, Intel Xeon 6975P-C).", "r²SCAN relaxation in our DFT code, 5 runs (192 to 193 atoms): 26 to 71 s each on one H100.", "r²SCAN residual resistivity in our DFT code, 6 runs (96 to 193 atoms): 160 to 1,227 s each on 16 vCPUs (AMD EPYC, AMD EPYC 9755, AMD EPYC 9R45, Intel Xeon, Intel Xeon 6975P-C).", "PBEsol residual resistivity in our DFT code, 2 runs (192 to 193 atoms): 509 to 744 s each on 16 vCPUs (AMD EPYC).", "RPBE residual resistivity in our DFT code, 2 runs (192 to 193 atoms): 642 to 802 s each on 16 vCPUs (AMD EPYC, Intel Xeon).", "LAK stresses of the perfect crystal, for its volume, in our DFT code (6 atoms): 79 s on 8 vCPUs (AMD EPYC).", "LAK residual resistivity in our DFT code, in which at least one calculation stopped for want of memory, 3 runs: 4 to 982 s each on 16 vCPUs (AMD EPYC, Intel Xeon, Intel Xeon 6975P-C).", "LAK residual resistivity in our DFT code, 3 runs (192 to 193 atoms): 33 to 50 s each on one H100.", "r²SCAN+SOC residual resistivity in our DFT code, in which at least one calculation stopped for want of memory, 3 runs: 3 to 139 s each on 16 vCPUs (AMD EPYC, Intel Xeon, Intel Xeon 6975P-C).", "r²SCAN+SOC residual resistivity in our DFT code, 3 runs (96 to 97 atoms): 59 to 127 s each on one H100.", "r²SCAN single point on the perfect supercell in our DFT code, 2 runs (96 to 192 atoms): 45 to 100 s each on 16 vCPUs (AMD EPYC).", "PBEsol single point on the perfect supercell in our DFT code (192 atoms): 104 s on 16 vCPUs (AMD EPYC).", "RPBE single point on the perfect supercell in our DFT code (192 atoms): 92 s on 16 vCPUs (Intel Xeon).", "r²SCAN stresses of the perfect crystal, for its volume, in our DFT code (6 atoms): 52 s on 8 vCPUs (AMD EPYC).", "RPBE search for lower electronic states in our DFT code, in which at least one calculation stopped for want of memory: 178 s on 16 vCPUs (AMD EPYC).", "RPBE search for lower electronic states in our DFT code (96 atoms): 32 s on one H100.", "r²SCAN residual resistivity in our DFT code, in which at least one calculation stopped for want of memory: 152 s on 16 vCPUs (Intel Xeon 6975P-C).", "r²SCAN residual resistivity in our DFT code (192 atoms): 54 s on one H100.", "PBEsol residual resistivity in our DFT code, in which at least one calculation stopped for want of memory: 131 s on 16 vCPUs (Intel Xeon 6975P-C).", "PBEsol residual resistivity in our DFT code (192 atoms): 48 s on one H100.", "RPBE residual resistivity in our DFT code, in which at least one calculation stopped for want of memory: 7 s on 16 vCPUs (Intel Xeon).", "RPBE residual resistivity in our DFT code (192 atoms): 43 s on one H100.", "r²SCAN search for lower electronic states in our DFT code (96 atoms): 1,958 s on 16 vCPUs (AMD EPYC 9755).", "PBEsol search for lower electronic states in our DFT code (96 atoms): 1,581 s on 16 vCPUs (Intel Xeon)."]}